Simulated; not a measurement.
{"material": "ZnO with Li on 16.7% of the cation sites and B on 16.7% of the cation sites, stress-free", "series": ["ZnO with n Li on cation sites and n B on cation sites, in a cell of 48 formula units, stress-free: the number n changes", "ZnO with 8 Li on cation sites and 8 X on cation sites, in a cell of 48 formula units, stress-free: the element X changes"], "method": "Plane-wave PAW DFT in our DFT code, with static nuclei, in a neutral periodic cell of 48 formula units, Zn32Li8B8O48. Structures were searched with the learned potential PET-MAD, which also proposed the steps, and relaxed on r²SCAN+rVV10's forces at the k-point (¼, ¼, ¼). Values in r²SCAN, PBEsol and LDA are each relaxed again in that functional, on its own lattice, and HSE06's are single points on the r²SCAN+rVV10 structures. Energies, gaps and charges are taken on four k-points that include Γ, after a search for lower electronic states, which also tries spin in the main method, and in the others if the gap is narrow. A gap is between the last filled and the first empty level there, a defect's included. The smooth cutoff is centred at 570 eV, or 510 eV in HSE06. The cell's size and c/a are free, and it keeps its hexagonal shape. The cations are in one fixed quasi-random arrangement. Coordinations are Hoppe's effective ones, with their weighted bond lengths. The dopants' and vacancies' sites aren't searched again in the reversed state, so it can differ in energy. Uniform reversal is a climbing elastic band on which the columns of atoms along c are held in step. The atoms are otherwise free. A barrier is its top over the starting state. That top wasn't tested for a second unstable direction, so a lower way may lie beside it. The polarisation is half the charge that a reversal moves along c, by Berry phases. Those phases, and the images' and the reversed state's energies, are at (¼, ¼, ¼). The steepest slope is the field along c at which the band's own path would run downhill throughout. Nothing is relaxed in a field, so it only estimates the intrinsic coercive field. Real films switch by nuclei and moving walls, at lower fields. The free path holds no atoms, and its barrier depends on the cell's size. It was searched with PET-MAD, on which its way between the saddles rests. The other methods have only the saddle that is highest in the main one.", "known_errors": ["The checks against measurements give mean differences, for r²SCAN+rVV10 unless another method is named. Our marks were set beforehand. A value's is in brackets, and changes between compositions or stresses have to be within 50% of their size, with 80% going the right way.", "The polarisation, against the remanent one of AlScN, AlBN, AlYN, AlGdN, GaScN and ZnMgO films: 7% off on 15 values (mark 10%); the changes are 37% off; 6 of 6 go the right way. This met our marks.", "The steepest slope of a uniform reversal's energy against its polarisation, in stress-free cells, against alloy films' coercive fields: 4.0 times as large on 9 values (mark 50%). This missed our marks. In clamped AlScN it's 6 times. Films switch by nuclei and moving walls.", "That slope's relative changes, against those of coercive fields: the changes are 39% off; 12 of 14 go the right way. This met our marks.", "Barriers have no measured values. Other dopants weren't checked, nor the effects of vacancies.", "VASP's r²SCAN+rVV10 differs by 1% on 6 barriers (of 228 meV per formula unit on average).", "In undoped crystals, on 24 barriers (of 409 meV per formula unit on average), the differences from the RPA are 3% for r²SCAN+rVV10, 4% for r²SCAN, 8% for PBEsol, 4% for LDA and 2% for HSE06.", "The free path is searched twice, the second time harder, and the lower sound one is kept. ", "Our DFT code warns that the Berry phases' mesh is coarse, but 2×2×4 k-points changed 7 polarisations by 0.2% at most.", "Another quasi-random arrangement of the dopants changed 12 uniform barriers by 4% on average, and 19 meV per formula unit at most."], "starting_state": {"r²SCAN+rVV10": {"a_A": 3.132, "c_A": 5.0, "c_over_a": 1.597, "mean_u": 0.3771, "least_and_most_buckling_of_a_column_A": [0.12, 1.15], "volume_per_cation_site_A3": 21.23, "by_element": {"Zn": {"coordination": 3.8, "bond_A": 1.955, "bader_charge_e": 1.3}, "Li": {"coordination": 3.5, "bond_A": 1.911, "bader_charge_e": 0.89}, "B": {"coordination": 3.1, "bond_A": 1.407, "bader_charge_e": 2.42}, "O": {"coordination": 2.5, "bond_A": 1.658, "bader_charge_e": -1.42}}}, "gap_eV": {"r²SCAN+rVV10": 1.73, "HSE06": 3.02}}, "uniform_reversal": {"by the layered hexagonal structure": {"motion": "Each buckled layer flattens, and buckles the other way.", "barrier_meV_per_formula_unit": {"r²SCAN+rVV10": 156.2, "r²SCAN": 166.0, "PBEsol": 153.7, "LDA": 154.9, "HSE06": 173.9}, "polarisation_uC_per_cm2": {"r²SCAN+rVV10": 89.8, "r²SCAN": 89.1, "PBEsol": 90.0, "LDA": 91.4}, "steepest_slope_as_a_field_there_and_back_MV_per_cm": {"r²SCAN+rVV10": [22.2, 25.7], "r²SCAN": [22.0, 30.3], "PBEsol": [20.8, 28.5], "LDA": [22.9, 28.3]}, "reversed_state's_energy_meV_per_formula_unit": {"r²SCAN+rVV10": 16.3, "r²SCAN": 15.1, "PBEsol": 14.3, "LDA": 17.2}, "r²SCAN+rVV10": {"anions'_mean_travel_against_the_cations_A": 1.19, "effective_charge_of_an_anion_over_that_travel_e": -2.0, "images": {"charge_switched_uC_per_cm2": [0.0, 3.9, 10.2, 17.3, 25.8, 45.9, 75.2, 104.7, 140.2, 157.1, 170.0, 174.9, 177.4, 178.9, 179.6, 179.6], "energy_meV_per_formula_unit": [0.0, 5.7, 12.8, 27.7, 52.5, 102.3, 141.2, 156.1, 129.2, 86.6, 42.9, 26.8, 19.6, 16.8, 16.5, 16.3], "largest_force_left_eV_per_A": 0.05}}, "top": {"r²SCAN+rVV10": {"a_A": 3.277, "c_A": 4.407, "c_over_a": 1.345, "mean_u": 0.5144, "least_and_most_buckling_of_a_column_A": [-0.4, 0.22], "volume_per_cation_site_A3": 20.5, "by_element": {"Zn": {"coordination": 4.0, "bond_A": 1.989, "bader_charge_e": 1.31}, "Li": {"coordination": 3.5, "bond_A": 1.934, "bader_charge_e": 0.89}, "B": {"coordination": 3.3, "bond_A": 1.441, "bader_charge_e": 2.41}, "O": {"coordination": 2.7, "bond_A": 1.707, "bader_charge_e": -1.42}}}, "gap_eV": {"r²SCAN+rVV10": 1.68, "HSE06": 2.91}}}}, "lowest_free_path_found": {"search": "PET-MAD relaxed 10 paths, towards 1 reversed state. The one that was kept, by its r²SCAN+rVV10 top, began as the route by the layered hexagonal structure, taken by single columns. It has 17 high summits in PET-MAD, of which r²SCAN+rVV10 refined 1.", "barrier_meV_per_formula_unit": {"r²SCAN+rVV10": 67.2, "r²SCAN": 63.6, "PBEsol": 61.1, "LDA": 69.9, "HSE06": 59.7}, "r²SCAN+rVV10": {"barrier_eV_per_cell": 3.23, "barrier_over_the_lowest_uniform_one": 0.43, "columns_at_the_top": {"under a fifth of the way": 10, "on their way": 3, "over four fifths of the way": 11}}, "top": {"r²SCAN+rVV10": {"a_A": 3.135, "c_A": 5.076, "c_over_a": 1.619, "mean_u": 0.506, "least_and_most_buckling_of_a_column_A": [-0.88, 0.9], "volume_per_cation_site_A3": 21.61, "by_element": {"Zn": {"coordination": 3.8, "bond_A": 1.956, "bader_charge_e": 1.3}, "Li": {"coordination": 3.4, "bond_A": 1.899, "bader_charge_e": 0.89}, "B": {"coordination": 3.1, "bond_A": 1.403, "bader_charge_e": 2.41}, "O": {"coordination": 2.5, "bond_A": 1.671, "bader_charge_e": -1.42}}}, "gap_eV": {"r²SCAN+rVV10": 1.64, "HSE06": 2.92}}}, "changes": {"from": "ZnO, stress-free", "the barrier to uniform reversal by the layered hexagonal structure, in meV per formula unit": {"r²SCAN+rVV10": 48.6, "r²SCAN": 47.2, "PBEsol": 32.0, "LDA": 30.5, "HSE06": 42.7, "methods_agree_on_the_sign": "yes"}, "the barrier on the lowest free path found, in meV per formula unit": {"r²SCAN+rVV10": 0.3, "r²SCAN": 1.7, "PBEsol": 1.3, "LDA": 2.7, "HSE06": 4.0, "methods_agree_on_the_sign": "too close to tell"}, "the polarisation that reverses by the layered hexagonal structure, in μC/cm²": {"r²SCAN+rVV10": 4.4, "r²SCAN": 4.2, "PBEsol": 4.4, "LDA": 3.1, "methods_agree_on_the_sign": "yes"}}, "r²SCAN+rVV10_structure_at_the_top_by_the_layered_hexagonal_structure": {"cell_A": [[9.832, 0.0, 0.0], [0.0, 11.353, 0.0], [0.0, 0.0, 8.815]], "fractional_positions": {"Zn": "0.0055 0.9826 0.9575; 0.1780 0.2542 0.9752; 0.0234 0.1560 0.2205; 0.0092 0.9835 0.4586; 0.1816 0.2658 0.4542; 0.0041 0.1620 0.7092; 0.1597 0.4047 0.7172; 0.0072 0.6406 0.1941; 0.1887 0.8888 0.2178; 0.0003 0.5071 0.4789; 0.9961 0.6729 0.7597; 0.1889 0.9307 0.6864; 0.3466 0.1738 0.2291; 0.4330 0.4376 0.2392; 0.4908 0.2556 0.4949; 0.3002 0.5112 0.9343; 0.4935 0.7476 0.9980; 0.5029 0.9398 0.2090; 0.4783 0.7424 0.4294; 0.5021 0.9180 0.7105; 0.8424 0.2561 0.9741; 0.6584 0.1981 0.2144; 0.6700 0.0064 0.4574; 0.8395 0.2593 0.4641; 0.6517 0.1734 0.7251; 0.8123 0.4122 0.7248; 0.6592 0.4895 0.9825; 0.8308 0.9108 0.1944; 0.6413 0.4942 0.4665; 0.8444 0.7419 0.4568; 0.6560 0.6635 0.7063; 0.8275 0.9109 0.7204", "Li": "0.1470 0.4270 0.2058; 0.3691 0.0205 0.9637; 0.3423 0.9962 0.4541; 0.3396 0.1675 0.7030; 0.4827 0.4287 0.7204; 0.3441 0.6715 0.7238; 0.6743 0.9836 0.9641; 0.8167 0.7302 0.9625", "B": "0.9906 0.4938 0.9232; 0.2126 0.7698 0.8989; 0.1651 0.7331 0.5246; 0.4908 0.2852 0.9669; 0.2915 0.6635 0.2216; 0.3100 0.5224 0.5242; 0.8499 0.4247 0.2134; 0.7130 0.6367 0.2218", "O": "0.0158 0.9798 0.2301; 0.1764 0.2661 0.2096; 0.0082 0.1706 0.4575; 0.1926 0.4444 0.4778; 0.0064 0.9916 0.7067; 0.1705 0.2422 0.7428; 0.0027 0.1526 0.9923; 0.1211 0.4354 0.9631; 0.9729 0.4760 0.2515; 0.1720 0.7216 0.1887; 0.0377 0.6775 0.4724; 0.1815 0.8554 0.4718; 0.9915 0.4957 0.7406; 0.1637 0.7487 0.7039; 0.9811 0.6169 0.9635; 0.1628 0.8673 0.9516; 0.3214 0.0084 0.1982; 0.5000 0.2885 0.2785; 0.3279 0.1595 0.4681; 0.4415 0.4812 0.4693; 0.3439 0.0080 0.7411; 0.4964 0.2708 0.7130; 0.3815 0.2105 0.9878; 0.4691 0.4122 0.9832; 0.2908 0.5419 0.2029; 0.4080 0.7298 0.2252; 0.2860 0.6527 0.4835; 0.5069 0.9101 0.4465; 0.3155 0.5114 0.7046; 0.5020 0.7503 0.7254; 0.3054 0.6878 0.9220; 0.5121 0.9098 0.9944; 0.6831 0.0280 0.2088; 0.8355 0.3006 0.2160; 0.6734 0.1752 0.4716; 0.8188 0.4288 0.5033; 0.6691 0.0066 0.7305; 0.8346 0.2427 0.7427; 0.6266 0.2472 0.9863; 0.8682 0.4298 0.9705; 0.7312 0.4963 0.2170; 0.8329 0.7135 0.2321; 0.6515 0.6542 0.3807; 0.8320 0.9095 0.4657; 0.6497 0.5036 0.7543; 0.8257 0.7384 0.7041; 0.6464 0.6526 0.0749; 0.8417 0.8932 0.9709"}}, "run_times": ["one route's r²SCAN+rVV10 relaxations and elastic bands in our DFT code, with starts and steps from PET-MAD (96 atoms): 2,120 s on 8 vCPUs (Intel Xeon).", "a search for paths with PET-MAD, and its r²SCAN+rVV10 saddles in our DFT code, 2 runs (96 atoms): 3,651 to 5,526 s each on 16 vCPUs (AMD EPYC).", "r²SCAN+rVV10 single points in our DFT code, with a search for lower electronic states and Bader charges (96 atoms): 676 s on 8 vCPUs (Intel Xeon).", "the phases, bands and saddle relaxed again in r²SCAN, in our DFT code, with steps from PET-MAD (96 atoms): 740 s on 8 vCPUs (Intel Xeon).", "r²SCAN single points in our DFT code, with a search for lower electronic states (96 atoms): 364 s on 8 vCPUs (Intel Xeon).", "the phases, bands and saddle relaxed again in PBEsol, in our DFT code, with steps from PET-MAD (96 atoms): 728 s on 8 vCPUs (Intel Xeon).", "PBEsol single points in our DFT code, with a search for lower electronic states (96 atoms): 127 s on 8 vCPUs (Intel Xeon).", "the phases, bands and saddle relaxed again in LDA, in our DFT code, with steps from PET-MAD (96 atoms): 1,045 s on 8 vCPUs (Intel Xeon).", "LDA single points in our DFT code, with a search for lower electronic states (96 atoms): 81 s on 8 vCPUs (Intel Xeon).", "HSE06 single points in our DFT code, with a search for lower electronic states (96 atoms): 31 s on one H100.", "r²SCAN+rVV10 single points in our DFT code, with a search for lower electronic states and Berry phases (96 atoms): 197 s on 8 vCPUs (AMD EPYC).", "r²SCAN single points in our DFT code, with a search for lower electronic states and Berry phases (96 atoms): 505 s on 8 vCPUs (Intel Xeon).", "PBEsol single points in our DFT code, with a search for lower electronic states and Berry phases (96 atoms): 292 s on 8 vCPUs (Intel Xeon).", "LDA single points in our DFT code, with a search for lower electronic states and Berry phases (96 atoms): 214 s on 8 vCPUs (AMD EPYC)."]}